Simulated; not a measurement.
{"material": "amorphous Al₂SiO₅", "defect": "interstitial F", "method": "These results are calculated by density functional theory, in the hybrid HSE06 unless a key names another functional. The film is modelled by 6 periodic cells, with no surface, which were chosen from 8 for a low energy, a wide gap and few dangling bonds. First the learned potential PET-MAD-S 1.6 quenched them from the melt at about 70 K/ps, with springs to keep hot anions from pairing. r²SCAN then aged each by keeping whichever of over 100 local disturbances lowered it, and r²SCAN+rVV10 relaxed it to zero stress. Plain r²SCAN then relaxed its atoms once more. Each site is a random hollow of a cell. The film only relaxes about the defect, and isn't melted or annealed with it, so an impurity that was there during growth may be bonded otherwise. The search can move the defect by a bond or more, and to another place at each charge. Our plane-wave PAW DFT code relaxed each charge at fixed volume and spin, first in r²SCAN (500 eV) from distorted starts and from the neighbouring charges' structures, and then in HSE06 (450 eV) from the best of those, at the k-point (¼, ¼, ¼), with Γ too for the band edges. Spin–orbit coupling and zero-point motion are left out. Charged cells have Kumagai and Oba's correction, and vertical levels that of Gake et al., both in our own code, with the film's dielectric constants from perturbation theory in r²SCAN, at Γ in one to three of its cells.", "known_error": "In our tests, mostly on vacancies, H and main-group guests in oxides and nitrides, a site's thermodynamic level in HSE06 moved by 0.05 eV in VASP at the same structures (root mean square), by 0.2 in a cell four times as large, and by 0.2 with 60% more starts, which moved a mean of six sites by 0.1. Most hardly moved, and a few by 1 eV or more. Those starts moved HSE06's vertical levels by 0.4 eV, and formation energies in both HSE06 and r²SCAN by 0.2, apart from two sites in Si₃N₄. Where we compared them, HSE06's gaps of such cells lay from about 1.5 eV under measured ones (SiO₂ and AlN) to about 1 over (Nb₂O₅), so whether a level near an edge is in a real film's gap isn't settled.", "check_against_measurements": "In HSE06, eleven vertical levels in amorphous oxides were 0.9 eV from measured absorption, photoemission and detrapping energies (root mean square), which misses our bar of 0.6, though an absorption also has the attraction that these leave out. The error in a change was 1.2 eV, against 2.1 for predicting none. HSE06's thermodynamic levels in two silicate glasses failed against redox potentials in melts: under 80% of pairs were in order, and changes were worse than predicting none. A melt compensates each charge and these cells don't, and the errors follow the defect's charge, by about 1 eV for each unit.", "warnings": ["Some of these results are doubtful; see the notes after them."], "definitions": "A level is the Fermi level at which two relaxed charges are equal in energy, whatever barrier lies between them. A vertical level keeps the atoms of its first charge, and has no attraction between electron and hole. Each method's edges are its own highest filled and lowest empty levels of the same cell with nothing added. They can be tail states, and they and the film's own traps can lie on the miscoordinated atoms that a fast quench leaves. U is the level at which a charge gains an electron less that at which it loses one. It is given only at sites where every carrier is on or beside the defect, so its mean needn't be the difference of the mean levels. A carrier counts as spread if under about half of it lies in a sphere of 15 atoms' volume. So small a cell can't hold a shallow, hydrogen-like state. A state with no unpaired electron is spin-restricted. Each method has its own state of each charge, which is the lowest that it found, except that one with a spread carrier has to be 0.7 eV lower to count, and one with a carrier trapped elsewhere 0.5 eV. Charges that weren't tried can be lower, as the film itself can trap further carriers. A bond is any contact within 0.45 Å of the covalent radii's sum that no third atom bridges at over 80°. Formation energies have the Fermi level at the method's own valence edge, and exchange atoms with F₂ molecules. They leave out what the glass itself gained, where undoing the defect shows a gain. An atom's spin or share is that in its Voronoi cell.", "charges_tried": ["0", "−1"], "site": "6 of 6", "place_angstrom": [4.67, 4.39, 3.38], "the_host_cells_atoms_by_number_of_bonds_in_r2scan": {"Al": {"4": 16, "5": 12}, "O": {"2": 30, "3": 40}, "Si": {"4": 14}}, "structure_before_relaxing_made_from_the_r2scan_host": {"lattice_angstrom": [[10.756, -0.027, -0.294], [-0.025, 11.6, -0.233], [-0.302, -0.238, 11.063]], "positions_angstrom": {"Al1": [3.7, 5.44, 9.63], "Al2": [6.23, 11.25, 5.33], "Al3": [1.6, 9.46, 2.93], "Al4": [10.2, 5.68, 7.86], "Al5": [1.47, 8.46, 7.43], "Al6": [0.37, 2.88, 9.09], "Al7": [8.28, 5.24, 5.98], "Al8": [6.31, 8.05, 1.37], "Al9": [2.16, 4.86, 0.36], "Al10": [10.16, 1.67, 4.22], "Al11": [3.55, 9.55, 9.63], "Al12": [0.6, 6.33, 2.18], "Al13": [4.52, 2.44, 5.74], "Al14": [3.62, 1.54, 2.77], "Al15": [4.08, 5.71, 5.46], "Al16": [8.96, 6.62, -0.29], "Al17": [0.92, 7.25, 9.82], "Al18": [1.61, 6.89, 4.69], "Al19": [8.89, 1.44, 1.36], "Al20": [6.4, 11.24, 2.11], "Al21": [2.3, 0.08, 4.79], "Al22": [10.54, 3.34, 0.12], "Al23": [7.59, 9.15, 4.2], "Al24": [10.59, 11.25, 8.12], "Al25": [3.98, 10.25, 1.8], "Al26": [8.38, 6.52, 2.61], "Al27": [1.57, 1.5, 6.78], "Al28": [7.94, 3.71, 8.82], "O29": [10.15, 5.16, 5.93], "O30": [2.06, 5.95, 10.19], "O31": [6.15, 1.55, 5.4], "O32": [7.86, 4.78, 10.47], "O33": [4.34, 1.95, 10.14], "O34": [0.55, 1.34, 8.21], "O35": [8.7, 1.38, 5.02], "O36": [0.85, 1.13, 5.23], "O37": [7.33, 5.46, 1.78], "O38": [0.73, 4.38, 8.18], "O39": [0.91, 10.24, 4.43], "O40": [10.05, 0.82, 2.66], "O41": [5.68, 9.67, 1.6], "O42": [4.01, 2.84, 1.74], "O43": [4.5, 1.97, 7.45], "O44": [2.85, 10.75, 3.15], "O45": [10.93, 9.98, 6.81], "O46": [7.53, 3.79, 5.47], "O47": [6.48, 8.93, 5.52], "O48": [2.91, 9.05, 6.61], "O49": [7.57, 0.45, 1.4], "O50": [0.72, 5.58, 3.87], "O51": [8.55, 4.98, 7.77], "O52": [9.98, 6.33, 9.64], "O53": [4.97, 8.73, 10.13], "O54": [4.62, 10.82, 5.7], "O55": [7.49, 8.03, 2.77], "O56": [8.89, 5.62, 3.96], "O57": [4.78, 0.3, 2.25], "O58": [3.07, 10.34, 0.15], "O59": [0.81, 10.67, 1.45], "O60": [1.17, 3.09, 10.63], "O61": [0.91, 8.56, 0.13], "O62": [3.37, 6.75, 4.04], "O63": [2.13, 3.08, 6.52], "O64": [3.39, 4.72, 8.12], "O65": [10.51, 1.47, 0.44], "O66": [7.72, 6.84, 6.01], "O67": [2.46, 0.01, 6.62], "O68": [9.64, 6.78, 1.37], "O69": [3.65, 4.31, 11.01], "O70": [7.4, 7.72, -0.21], "O71": [4.5, 4.09, 5.25], "O72": [9.25, 9.3, 4.67], "O73": [5.19, 6.23, 9.57], "O74": [7.98, 2.1, 7.43], "O75": [9.51, 3.05, 9.51], "O76": [3.52, 1.48, 4.55], "O77": [1.89, 1.41, 2.39], "O78": [8.84, 3.21, 1.08], "O79": [2.42, 6.11, 1.73], "O80": [3.88, 10.71, 8.41], "O81": [5.09, 6.79, 6.32], "O82": [6.61, 7.99, 8.13], "O83": [2.16, 8.56, 9.12], "O84": [0.73, 8.02, 5.75], "O85": [0.52, 7.11, 8.06], "O86": [2.28, 5.75, 6.07], "O87": [10.27, 3.33, 3.86], "O88": [9.01, 0.02, 8.82], "O89": [6.41, 0.77, 9.01], "O90": [6.9, 10.75, 3.74], "O91": [5.02, 6.96, 1.79], "O92": [0.49, 4.81, 1.18], "O93": [7.39, 11.21, 6.59], "O94": [6.25, 3.36, 8.94], "O95": [0.96, 7.85, 3.17], "O96": [6.31, 3.35, 0.64], "O97": [0.62, 10.74, 9.84], "O98": [3.12, 8.65, 2.15], "Si99": [3.58, 10.49, 6.85], "Si100": [-0.05, 9.46, 5.51], "Si101": [6.43, 7.64, 6.51], "Si102": [3.56, 7.09, 2.4], "Si103": [1.43, 10.06, -0.04], "Si104": [7.59, 4.28, 0.76], "Si105": [5.33, 2.02, 8.82], "Si106": [2.13, 4.52, 7.2], "Si107": [0.58, 0.71, 1.92], "Si108": [10.25, 4.82, 4.34], "Si109": [7.6, 2.24, 5.79], "Si110": [7.7, 0.53, 8.07], "Si111": [5.96, 7.61, 9.55], "Si112": [4.73, 3.16, 0.37], "F113": [4.67, 4.39, 3.38]}}, "gap_in_hse06_ev": 5.57, "gap_in_r2scan_ev": 4.43, "levels": [{"charges": "0/−1", "above_valence_edge_in_hse06_ev": 1.12, "below_conduction_edge_in_hse06_ev": 4.45, "above_valence_edge_in_r2scan_ev": 0.24, "notes_on_hse06": ["Here the spin changes on the atoms beside the F, and hardly on the F itself."]}], "vertical_levels": [{"from_charge": "0", "to_charge": "−1", "above_valence_edge_in_hse06_ev": 3.53, "below_conduction_edge_in_hse06_ev": 2.04}], "states_in_hse06": [{"charge": "0", "unpaired_electrons": 1, "carriers": "on or beside the defect", "lowest_of_the_charges_tried_at_fermi_levels": "below 1.12 eV", "formation_energy_in_hse06_ev": -1.15, "formation_energy_in_r2scan_ev": -1.44, "bonds_of_the_added_F": "Al at 1.70 Å", "atoms_with_most_spin": [{"atom": "O71", "spin": 0.87, "from_the_added_atom_angstrom": 2.4, "bonds": "Al at 1.84, Al at 1.87 Å"}], "unpaired_electrons_tried_in_either_method": [1], "starts": {"HSE06": 2, "r²SCAN": 23}, "largest_force_ev_per_angstrom": 0.023, "relaxed_positions_of_atoms_that_moved_over_0.15_angstrom": {"Al2": [6.29, 11.04, 5.41], "Al13": [4.54, 2.17, 5.84], "Al15": [4.3, 5.82, 5.25], "O71": [4.41, 3.97, 5.5], "O81": [5.0, 6.9, 6.41], "F113": [5.57, 5.52, 4.15]}}, {"charge": "−1", "unpaired_electrons": 0, "lowest_of_the_charges_tried_at_fermi_levels": "above 1.12 eV", "formation_energy_in_hse06_ev": -0.02, "formation_energy_in_r2scan_ev": -1.19, "correction_included_in_hse06_ev": 0.16, "bonds_of_the_added_F": "Al at 1.69 Å", "other_minima": [{"uncorrected_energy_over_this_in_hse06_ev": 0.08, "unpaired_electrons": 0}], "unpaired_electrons_tried_in_either_method": [0], "starts": {"HSE06": 2, "r²SCAN": 16}, "largest_force_ev_per_angstrom": 0.042, "relaxed_positions_of_atoms_that_moved_over_0.15_angstrom": {"Al5": [1.81, 7.85, 7.27], "Al15": [4.78, 5.75, 5.02], "O45": [10.7, 10.27, 6.64], "O63": [2.06, 3.22, 6.46], "O66": [7.86, 6.89, 6.11], "O72": [9.31, 9.25, 4.53], "O83": [2.37, 8.21, 9.0], "O86": [2.12, 6.07, 6.36], "O91": [4.96, 6.99, 1.65], "F113": [6.1, 5.98, 3.98]}}], "notes_on_the_results": {"warnings": ["HSE06 often shares a hole between two O in silica, as at five of our six sites of Al there, where spin resonance finds it on one."]}}